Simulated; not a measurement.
{"formula": "CuZn2Ta2O8", "space_group": "C2/c", "property": "magnetic ground state among collinear orders", "method": {"name": "r²SCAN", "program": "dft", "known_error": "On insulators without a U in our tests, it told rightly whether a magnet has a net moment or is an antiferromagnet in 124 of 135, missed measured ordered moments by 0.4 μB on average, and gave an order to 9 of 22 that really have none. Its competing phases and elements may have used any of our builds. Put on one zero, their energies agreed within 0.13 meV per atom in nine of ten, but about one magnetic run in fifty ended in another state."}, "notes": ["The moments are spins alone, and a site's is that within a sphere whose radius is about 0.4 of its atom's shortest bond.", "A label such as O1 counts that element's sites, in the structure's order.", "The values with spin–orbit coupling rest on a further run, with no atom moved and the spins started along c. All the others leave it out."], "caution": "Some of these results are doubtful; see the notes after them.", "structure": {"cell": {"a": 19.015, "b": 5.929, "c": 5.16, "beta": 91.93}, "sites": [["Cu", "4e", 0, 0.1441, 0.25], ["Zn", "8f", 0.2207, 0.1535, 0.2393], ["Ta", "8f", 0.1148, 0.3404, 0.73], ["O", "8f", 0.0572, 0.132, 0.5624], ["O", "8f", 0.0706, 0.3859, 0.0617], ["O", "8f", 0.1809, 0.3994, 0.4373], ["O", "8f", 0.1922, 0.1441, 0.8644]], "relaxed_in": "r²SCAN", "starting_structure": "a calculated one from the Materials Project"}, "values": {"magnetic_order": "ferromagnetic", "kind_of_order_is_decided_in_this_method": false, "net_moment_μB_per_formula_unit": 1.0, "magnetisation_T": 0.08, "site_moments_μB": {"Cu": 0.71, "O1": 0.08}, "with_spin_orbit": {"sizes_of_spin_moments_μB": {"Cu": 0.71}, "net_spin_moment_μB_per_formula_unit": 1.0}, "without_it_on_the_same_k_points": {"sizes_of_spin_moments_μB": {"Cu": 0.71}, "net_spin_moment_μB_per_formula_unit": 1.0}, "list_of_orders": [{"order": "spins opposed in none of the Cu–Cu pairs at 3.09 Å, none at 4.95 Å and all at 9.85 Å", "energy_meV_per_magnetic_atom": 0.0}, {"order": "parallel spins", "energy_meV_per_magnetic_atom": 0}, {"order": "spins opposed in none of the Cu–Cu pairs at 3.09 Å, all at 4.95 Å and half at 9.85 Å", "energy_meV_per_magnetic_atom": 0.1}, {"order": "spins opposed in half of the Cu–Cu pairs at 3.09 Å, half at 4.95 Å and half at 9.85 Å", "energy_meV_per_magnetic_atom": 2.2}, {"order": "spins opposed in all of the Cu–Cu pairs at 3.09 Å, none at 4.95 Å and half at 9.85 Å", "energy_meV_per_magnetic_atom": 4.9}]}, "ground_state": {"method": "r²SCAN", "program": "dft", "energy_above_hull_meV_per_atom": 43}, "notes_on_the_results": {"notes": ["By their coarse meshes of k-points, the list's energies can be several meV off.", "The magnetic order is undecided, since the lowest states are too close to rank with confidence. One of them has opposed spins and no net moment, and the values are for another.", "This is the lowest state found from ten collinear starts. The list's distances and energies, per Cu, are from rougher runs with fewer k-points, on the structure relaxed from parallel spins. With the full k-points, and relaxed only where that promised a gain, the best other state lies within 0.1 meV per Cu of it. In the rougher runs, an opposed order at +2.3 meV per Cu has a gap in r²SCAN that is 0.22 eV wider than parallel spins'. The list leaves out further states, from +2.3 up.", "Without a U, the gap in r²SCAN of a compound with moments on an open d shell can be several times too narrow."]}}